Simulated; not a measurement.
{"formula": "BaVWO6", "space_group": "C2", "property": "electric field gradients and quadrupole couplings", "method": {"name": "r²SCAN+U (U = 1 eV on V and 3 eV on W)", "program": "dft", "known_error": "In our tests on 74 crystals, none a known magnet or with a U, 83 quadrupole couplings lay typically 10% from the measured ones, but small ones can be far off, and in four salts with nearly degenerate d orbitals Fe's Mössbauer splittings were mostly 1.6 to 3 times too large."}, "notes": ["The gradients are for atoms at rest. Vzz is the tensor's principal value of largest size. A coupling is the size of eQVzz/h, for the isotope's tabulated quadrupole moment Q (Stone, IAEA, INDC(NDS)-0833, 2021). A site's number counts its element's sites in the structure's order.", "Spin–orbit coupling is left out, which can move the gradients at and beside W. In our tests it moved some heavy elements' by next to nothing, and Bi's in Bi₂Se₃ by over half.", "We haven't compared a gradient at W with measurement, so the known error doesn't cover it.", "The gradients are those of the magnetic state, whose order, uneven filling of the orbitals or slight distortion can give a site a gradient or an asymmetry that the structure's symmetry forbids. Where it makes a site's atoms differ, the largest is given. An NQR line leaves out the hyperfine field of that order, which would split it.", "The remaining notes are on the crystal's structure and ground state.", "r²SCAN+U can choose the wrong magnetic order, or give one to a crystal that really has none.", "A U can give moments to a compound with one d electron that really has none, as it does the metal SrVO₃, and VO₂, whose ions really pair."], "caution": "Some of these results are doubtful; see the notes after them.", "values": {"sites": {"Ba": {"Vzz_1e21_V_per_m2": -6.99, "asymmetry": 0.38, "isotope": "137Ba", "quadrupole_coupling_size_MHz": 39.9, "highest_NQR_line_MHz": 20.4}, "V": {"Vzz_1e21_V_per_m2": 6.34, "asymmetry": 0.1, "Vzz_axis": "at 22° to its shortest bond (to O)", "isotope": "51V", "quadrupole_coupling_size_MHz": 7.98, "highest_NQR_line_MHz": 1.71}, "W": {"Vzz_1e21_V_per_m2": -21.5, "asymmetry": 0.18}, "O1": {"Vzz_1e21_V_per_m2": -1.02, "asymmetry": 0.82, "isotope": "17O", "quadrupole_coupling_size_MHz": 0.632, "highest_NQR_line_MHz": 0.172}, "O2": {"Vzz_1e21_V_per_m2": -0.96, "asymmetry": 0.61, "isotope": "17O", "quadrupole_coupling_size_MHz": 0.597, "highest_NQR_line_MHz": 0.168}, "O3": {"Vzz_1e21_V_per_m2": -2.27, "asymmetry": 0.4, "isotope": "17O", "quadrupole_coupling_size_MHz": 1.4, "highest_NQR_line_MHz": 0.409}}}, "structure": {"cell": {"a": 5.1, "b": 9.128, "c": 5.693, "beta": 91.74}, "sites": [["Ba", "2a", 0, 0, 0], ["V", "2b", 0, 0.3397, 0.5], ["W", "2b", 0, 0.6646, 0.5], ["O", "4c", 0.1089, 0.5034, 0.3118], ["O", "4c", 0.2036, 0.8009, 0.3105], ["O", "4c", 0.2041, 0.1997, 0.302]], "relaxed_in": "r²SCAN+U (U = 1 eV on V and 3 eV on W)", "starting_structure": "a calculated one from the Alexandria database"}, "ground_state": {"method": "r²SCAN+U", "program": "dft", "energy_above_hull_meV_per_atom": 48, "magnetic_order": "ferromagnetic", "kind_of_order_is_decided_in_this_method": false}, "notes_on_the_results": {"notes": ["By Löwdin's projections, V's d orbitals hold 3.14 electrons, and dxy + dx²−y² − (dxz + dyz)/2 − dz² is +0.55, with z along the axis of Vzz. These counts move charge from anions to cations, so they compare only between sites with like neighbours, and to about 0.03 electron. A positive imbalance makes Vzz more positive, but uneven p orbitals, which aren't counted, often outweigh it.", "Where the asymmetry is near 1, Vzz's sign and axis say little.", "The remaining notes are on the crystal's structure and ground state.", "The magnetic order is undecided, since the lowest states are too close to rank with confidence.", "The electrons with a U may settle in several states, and this is the lowest that a search found in this cell."]}, "run_times": {"this_property": ["r²SCAN+U single point with electric field gradients (9 atoms, 320 k-points, spin-polarised): 26 s on 16 vCPUs (AMD EPYC).", "r²SCAN+U single point (9 atoms, 320 k-points, spin-polarised): 29 s on 16 vCPUs (AMD EPYC).", "Together these used 15 vCPU-minutes."]}}